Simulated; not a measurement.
{"formula": "AlZr4N2S", "space_group": "P-6m2", "property": "orbital make-up of the electronic states", "method": {"name": "r²SCAN, with Löwdin's projections of the states", "program": "our DFT code", "known_error": "In our tests on 61 crystals, our DFT code and VASP agreed within 0.05 eV on a centre and 1 point on a share nine times in ten, but another choice of orbitals often changes a share by 10 to 60% of itself, and typically moves a centre by 0.1 eV, or by 0.3 for an early metal's d and 0.7 for a metal's p."}, "notes": ["Our DFT code projects the states on free atoms' orbitals, made orthogonal by Löwdin's method, and our own script averages over energy, so counts and shares are approximate.", "A shell's centre is the mean energy of the middle 80% of its filled states, over all its element's atoms, and its marks are the means around their 10% and 90% points. Its count includes its share of the bonds, so a formally empty shell has one too.", "What a shell has below the lowest energy that is counted, as in the 2s bands of N, O and F, is left out, so its count can be short.", "Energies are from the Fermi level, and states are counted down to −12 eV. A shell may have gaps between its marks, so its centre is a mean and needn't be a level. Weight in a distant band can pull a mark far out, and the centre too.", "Densities of states are of both spins, and are converged to about 5%, except beside narrow peaks and in dips. Those at the Fermi level are averaged over about 0.1 eV, so beside a steep edge they take in its tail.", "The rest of the states lies in shells that aren't named, such as most elements' outer s, or in no orbital, as between the atoms. Most metals' empty p shells aren't projected on, so their neighbours' counts and shares take in part of that weight."], "values": {"filled_shells": {"Al 3p": {"electrons_per_atom": 2.2, "centre_eV": -2.43, "lower_mark_eV": -5.8, "upper_mark_eV": -1.0}, "Zr 4d": {"electrons_per_atom": 2.8, "centre_eV": -3.27, "lower_mark_eV": -6.4, "upper_mark_eV": -0.6}, "N 2p": {"electrons_per_atom": 4.0, "centre_eV": -5.53, "lower_mark_eV": -6.5, "upper_mark_eV": -4.5}, "S 3p": {"electrons_per_atom": 4.5, "centre_eV": -5.63, "lower_mark_eV": -7.4, "upper_mark_eV": -3.7}}, "states_at_the_fermi_level_per_eV_per_atom": 0.34, "mean_states_per_eV_per_atom_in_ranges_from_the_fermi_level": {"−1.5 to 0 eV": 0.33, "−0.3 to 0 eV": 0.35, "0 to 0.3 eV": 0.44, "0 to 1.5 eV": 0.52}, "shares_at_the_fermi_level_percent": {"Zr 4d": 80, "Al 3p": 7, "N 2p": 5, "S 3p": 2, "the rest": 6}, "states_at_the_fermi_level_per_eV_per_atom_of_its_element": {"Al 3p": 0.19, "Zr 4d": 0.54, "N 2p": 0.072, "S 3p": 0.047}}, "structure": {"cell": {"a": 3.313, "c": 13.204}, "sites": [["Al", "1a", 0, 0, 0], ["Zr", "2g", 0, 0, 0.3615], ["Zr", "2h", "1/3", "2/3", 0.1741], ["N", "2i", "2/3", "1/3", 0.266], ["S", "1d", "1/3", "2/3", 0.5]], "relaxed_in": "r²SCAN", "starting_structure": "a calculated one from the Open Quantum Materials Database"}, "ground_state": {"method": "r²SCAN", "program": "our DFT code", "energy_above_hull_meV_per_atom": 81, "magnetic_order": "none"}, "notes_on_the_results": {"notes": ["Within 1.5 eV of the Fermi level the density of states, per eV and atom and averaged over about 0.1 eV, is highest (0.71) at +0.90 eV. Within 1.5 eV of the Fermi level it is lowest (0.19) at −0.75 eV."]}, "run_times": {"this_property": ["Our DFT code, r²SCAN single point with density of states (8 atoms, 432 k-points, 2,645-point k-mesh for the density of states): 42 s on 4 vCPUs (AMD EPYC)."]}}